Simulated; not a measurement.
{"fragment": "N2O", "formula": "N2O", "covered_by": "chd*, 3 in the cell, or 1.9 a nm²", "abbreviations": {"chd": "1,3-cyclohexadiene, C6H8"}, "face": "Ru(0001)", "about": "Part of a network of reactions for the thermal atomic layer deposition of Ru on itself. The slab was cut from the crystal at rev-vdW-DF2's lattice (a = 2.711, c = 4.276 Å), and is 6.4 Å thick, with its lowest 50% of atoms held. In rev-vdW-DF2's tests of this slab with Cl, CO and an adatom, a finer k-mesh than the energies' moved an energy of adsorption by up to 0.01 eV (0.5%), a wider cell (where the site was the same) by 0.01 eV (0.6%), and more held layers by 0.07 eV (3.3%), where the percentages are of those energies' mean size.", "method": "Plane-wave PAW DFT in our DFT code. rev-vdW-DF2 made the structures and vibrations, from starts that learned potentials proposed, and r²SCAN+rVV10, optB88-vdW and RPBE are single points on those structures. optB88-vdW is close kin to rev-vdW-DF2, so their agreement shows little. RPBE has no dispersion, so it binds large fragments too weakly, to the slab and to each other. A star marks what is adsorbed. Energies are electronic, with no zero-point energy unless they say so. PET-MAD ran with D3 dispersion. The slab is Ru100, with its lowest 50 atoms held, in a cell of 1.59 nm² by 22.5 Å, with a dipole correction. Its k-mesh is 2×2 shifted for structures and 3×3 shifted for energies, which are extrapolated from a Gaussian smearing of 0.2 eV. Each energy had a search for lower electronic states. rev-vdW-DF2's also tested for a magnet, and the other methods have spin only where it found one. In a bond or a structure the slab's atoms are marked (s) and the layer's (l), and z is from the slab's highest atom under the layer alone. Atoms count as bonded within 1.22 times the sum of their covalent radii plus 0.1 Å, and hollows of different stacking aren't told apart. Wavenumbers are with the slab held still, so by the reduced mass the stretch of a bond to one of its atoms is too low, by up to about half where that atom is much the lighter. The layer is held still too, so the stretch of a heavy atom's bond to one of its light atoms can be several times too low. The layer's copies are spectators, and whatever the equation names is added to them. Every structure has that same count, which stay whole on the slab but are arranged anew, and its energy is taken against the layer alone, as its own search arranged it, which needn't be the lowest way. What is added can squeeze the spectators into the rest of a small cell, which can cost more than on a wide face at this coverage. Only a metal atom that is added, bare or in a complex, may bond to spectators, and not if one of its ligands is their like. Any other bond to one counts as another species, and so as another step. Whether such a layer would form, or last at a process's temperature, isn't tested here.", "the_layer_alone_in_rev-vdW-DF2": {"copies_by_their_bonds": {"C to 1 Ru (×3); C to 2 Ru; H to 1 Ru": 3}}, "known_errors": ["Against 9 binding energies of H, O and small molecules on Ru, Rh and Ir, derived from measurements, the mean absolute error was 0.33 eV (29% of the mean size) in rev-vdW-DF2, 0.49 (43%) in r²SCAN+rVV10, 0.33 (29%) in optB88-vdW and 0.29 (25%) in RPBE. In rev-vdW-DF2, all of them were too strong. RPBE's error is mostly that of NH₃ and two alkanes, which it binds too weakly or not at all. In rev-vdW-DF2, 7 differences between them of over 0.2 eV (0.61 on average) were 25% off, and 100% had the right sign. So rev-vdW-DF2 missed our pass mark (0.2 eV and 25%, with differences under 50% off and 85% right in sign). Trends between faces are barely tested. No measured case had a halogen, a precursor or a large ligand, or was on Mo or a compound.", "That check is of clean faces. Among spectators only two values were checked, water's binding among O on Ru and CO's barrier to burning among O on Rh (with 0.44 of a layer, against the measured 0.5), and the mean absolute error was 0.18 eV (20% of the mean size) in rev-vdW-DF2, 0.33 (37%) in r²SCAN+rVV10, 0.18 (21%) in optB88-vdW and 0.27 (30%) in RPBE. These are too few for a pass.", "A lower arrangement may exist. A fragment that is no step's reactant has seldom had such a start.", "Of 161 random states and tops on covered faces, a search twice as long from another seed found one lower by over 0.1 eV for 29 (18%), by 1.12 eV at most, and only a higher one for 25. It found one for 1 of the 2 that had none.", "In 14 random cases with no spin in the narrower cells, VASP's r²SCAN+rVV10 gave the saddles' heights over their two ends within 0.008 eV of this program's on average (1.0% of their mean size), and 0.04 eV at worst."], "search": "The learned potential PET-MAD relaxed 56 starts, and then 32 changes to the lowest. The starts brought the free molecule down onto the layer or into a hole in it, or took its poses from the clean face, so a lower form may lie behind a barrier. Another learned potential relaxed the lowest again. DFT relaxed 5 of the proposed structures.", "reaction": "N2O(g) → N2O*", "its_energy_eV": {"covered": {"rev-vdW-DF2": -1.6, "r²SCAN+rVV10": -1.83, "optB88-vdW": -1.53, "RPBE": -0.38, "range": "1.45 eV, 109% of their mean size (0.30 eV without RPBE)", "signs": "agree"}}, "entrance": "PET-MAD pressed the molecule through the layer onto the slab and lifted it off in several ways, and DFT relaxed only the highest point of the lowest one or two, with the height of its centre held and springs that keep its bonds from stretching far, which can raise it. A point whose layer then moved by over 0.8 Å is passed over, so the easiest way in may be lower. It lay 5.6 Å from the slab, and at -0.11 eV against the free molecule in rev-vdW-DF2. So no clear barrier over the gas was seen, but the potential may hide one further in. The layer moved by up to 0.3 Å in that relaxation, so a point further in may lie higher.", "in_rev-vdW-DF2": {"bonded": "N to 3 Ru; N to 1 Ru; O to 1 Ru", "bonds_to_the_slab_Å": {"N1–Ru(s)": [2.0, 2.1, 2.1], "N2–Ru(s)": [2.14], "O3–Ru(s)": [2.1]}, "own_bonds_Å": {"N1–N2": 1.37, "N2–O3": 1.39}, "bader_charge_e": -1.29, "bader_charges_e": {"N1": -0.63, "N2": -0.03, "O3": -0.63}, "work_function_eV": {"the_layer_alone": 3.68, "with_it": 3.83}, "wavenumbers_cm-1": "147 200 302 339 432 456 668 695 857", "to_the_nearest_spectators_Å": ["O3–H(l) 2.47", "N2–H(l) 3.04", "N1–H(l) 3.38"], "structure_Å": "N1 0.00 0.00 1.17; N2 -0.81 -0.87 1.86; O3 -0.26 -2.15 1.87; Ru(s) -1.49 -0.64 -0.16; Ru(s) 1.36 -0.66 -0.14; Ru(s) -0.12 1.70 -0.06; Ru(s) -0.16 -2.91 -0.09; H(l) 2.02 -3.11 1.95; H(l) -3.84 -0.94 1.66; H(l) 1.80 2.58 2.41"}, "notes": ["So that value says nothing of the layer's effect, and isn't given."], "run_times": ["a search for a fragment's layers with the learned potential PET-MAD (226 atoms): 4,389 s on 16 vCPUs (AMD EPYC).", "anneals by molecular dynamics, and relaxations with a learned potential, and not DFT (142 atoms): 111 s on one shared H100.", "relaxations with a learned potential, and not DFT, 2 runs (142 to 145 atoms): 1 s each on one shared H100.", "rev-vdW-DF2 relaxation of a slab in our DFT code, 9 runs (142 to 145 atoms): 220 to 734 s each on 16 vCPUs (AMD EPYC, Intel Xeon).", "rev-vdW-DF2 single point on a slab in our DFT code, with a search for lower electronic states, 7 runs (142 to 145 atoms): 77 to 2,139 s each on 16 vCPUs (AMD EPYC, Intel Xeon).", "a search for a fragment's poses with the learned potential PET-MAD (103 atoms): 631 s on 16 vCPUs (AMD EPYC).", "a search for a fragment's poses among spectators with the learned potential PET-MAD (145 atoms): 1,085 s on 16 vCPUs (AMD EPYC).", "r²SCAN+rVV10 single point on a slab in our DFT code, with a search for lower electronic states, 4 runs (142 to 145 atoms): 384 to 1,621 s each on 16 vCPUs (AMD EPYC, Intel Xeon).", "optB88-vdW single point on a slab in our DFT code, with a search for lower electronic states, 4 runs (142 to 145 atoms): 120 to 233 s each on 16 vCPUs (AMD EPYC, Intel Xeon).", "RPBE single point on a slab in our DFT code, with a search for lower electronic states, 4 runs (142 to 145 atoms): 125 to 366 s each on 16 vCPUs (AMD EPYC, Intel Xeon).", "rev-vdW-DF2 force constants of an adsorbate by finite differences in our DFT code (145 atoms): 556 s on 16 vCPUs (AMD EPYC).", "rev-vdW-DF2 relaxation with a molecule's height held in our DFT code, with the learned potential PET-MAD choosing the steps, 2 runs (145 atoms): 270 to 353 s each on 16 vCPUs (Intel Xeon)."]}